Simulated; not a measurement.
{"film": "amorphous Ga–Zn oxide (Ga:Zn = 1:2)", "defect": "one added H", "series": "Added H atoms in amorphous Ga–Zn oxide (Ga:Zn = 1:2), from site to site", "method": "Plane-wave PAW DFT in our DFT code, at the one k-point (¼, ¼, ¼) and at the film's own fixed lattice. r²SCAN found the structures, with the middle of a smooth cutoff at 330 eV in the searches and then at 540 eV. HSE06, DD-PBE0 and HISS are single points at those structures, at 510 eV. DD-PBE0 has 1/ε∞ = 0.302 of exact exchange, by the film's calculated ε∞, and HISS is a double range-separated hybrid. An even number of electrons was relaxed without spin, and then tested for a lower magnetic state in r²SCAN, but in the hybrids only at saddles with a narrow gap. \"HSE06, relaxed\" is no single point, but has each structure converged again in HSE06. At each charge DFT relaxed starting structures about the site, and for a full shell that stayed there a learned potential proposed more. The lowest form at the site was taken, which needn't be the lowest in the cell. Where hops were searched, it then settled, step by step, into any lower minimum that it reaches with its electrons kept, either over less than 0.2 eV or, if that minimum is no hop away, by a way no higher than its lowest hop. Values are for the settled form unless they say otherwise. H was searched throughout one sphere, of radius 3.5 Å about an O, so its forms lie at different places. At +1 it's a hydroxyl. At −1 it was searched as H⁻ on metal, and separately as a hydroxyl beside two electrons that metals trap within 4.2 Å of the H, and a level takes the lower of those in each method unless it says otherwise. That second search mostly began by drawing two metals together as the O between them made way. It had no learned potential, hops or settling, so how fast its form arises is unknown, and charge 0 wasn't started from it. A hop moves an O or H by over 1.5 Å to another site, or changes what an H is bonded to. It keeps any trapped electrons at every minimum and saddle on its way, and in r²SCAN has a barrier back of at least 0.15 eV. Its barrier is r²SCAN's highest saddle over the start, with no zero-point energy or correction for images. Where it has several, those within 0.1 eV of that one were tested too, and some lower ones, as where its prefactor is large. Its rate adds the waiting time over any of them that lengthens the wait by a quarter or more in some method. An untested one may still be the slowest. A rate is along that one way, and counts no time in any minimum but the start. A hop's end may fall further. A single hop may be undone, so these aren't the activation energies of diffusion. Climbing-image nudged elastic bands (NEBs) ran towards the likeliest neighbouring minima. A saddle was sought at each hump, and any that converged was relaxed down both sides, until saddles, or NEBs with no hump, joined the two ends, or a few rounds had run. The lowest hops found are given, with each sort of end in turn. Rates are from harmonic transition-state theory with quantum modes and no thermal expansion, times Skodje and Truhlar's tunnelling factor for a parabolic barrier. A prefactor is one saddle's rate divided by exp(−barrier/kT), so it includes the zero-point energy, which the barrier leaves out. Every method's rate has r²SCAN's prefactor, in which any other mode within 15 cm⁻¹ of zero counts as 15. The modes are the whole cell's, at the lower cutoff. Structures and charges are r²SCAN's. In, Ga and Zn count as bonded to O within 2.65, 2.35 and 2.5 Å, and to H within 2.45, 2.2 and 2.25. A bond to O is broken or made if it passes that by 0.15 Å on both sides. Coordinates are in Å from the O, the vacant site, the H or the middle of two H.", "film's_making": "The film is modelled by 7 cubic, periodic and stoichiometric cells of 156 atoms, with no surface and no hydrogen of their own. A learned potential cooled each from a melt, at 30 K/ps from 1,900 to 700 K, at no pressure. Most compositions were cooled more slowly, but those like this one then tend to crystallise. 1 more of this film's cells was dropped for beginning to crystallise. r²SCAN relaxed the cells to zero pressure, though a cube keeps a shear stress of about 1 GPa, and aged them: it put a vacancy (neutral, and +2) or a proton at each O, or a hydride beside each metal atom, relaxed, undid that and relaxed again, and kept any form that was over 0.04 eV lower with no O–O or metal–metal bond. A wider search can still find lower ones. A sputtered or ALD film isn't made so, and its structure may differ.", "known_errors": "At 34 sites r²SCAN's search was repeated with twice the effort and another seed. Of their 50 lowest barriers, 37 stayed within 0.05 eV. The rest moved by a median of 24%, and three several-fold, mostly as the defect began in another form. At the full cutoff and with opposite finite differences, 12 hops' r²SCAN prefactors moved by 0.08 of a decade (root mean square; 20%), but the harmonic approximation itself wasn't tested. Converged again in cells eight times as large, in r²SCAN at the lower cutoff, 61 barriers moved by 0.10 eV (root mean square; 12% of their mean), and most where the defect rearranges the film widely. Nine more had saddles whose filled level lay over r²SCAN's conduction edge or within 0.3 eV of it, and at least four of those ionised. Even with their electrons kept at the defect, the nine fell by 25% on average (17% in HSE06 at those structures), and two by over 75%. At the same structures, 31 r²SCAN barriers differed in VASP by 0.05 eV (root mean square; 6%). Against the RPA at the same structures, 36 barriers of defects with H were on average 12% lower in r²SCAN, and 7 to 8% in HSE06 and DD-PBE0, while HISS's scattered by 12%. For 24 of bare vacancies, the root mean square difference was 5% in HSE06 and DD-PBE0, 10% in r²SCAN and 14% in HISS. ", "lab_check": "We found no measurement of single hops in a film, or of H⁻'s, so only H⁺'s long-range diffusion was tested. For H⁺ in crystalline In₂O₃, HSE06's diffusivity at 450 °C was 6 times the measured one, within our bar of 30 times, but its activation energy was 44% (0.21 eV) too high, which misses our bar of 25%. In amorphous InGaZnO₄, HSE06's diffusivity (a geometric mean of eight cells) was off from four measured ones by a factor of 12 (from the logarithms' root mean square), within the bar of 30, being about 12 times too low at 100 °C and 19 times too high at 400. Its activation energy was 54% (0.44 eV) over the slope through those four, which misses the bar of 25%, and the other methods' were 46 to 68% over. The search was widened after the first comparison, in which HSE06 had a factor of 14 and 61%. The four are from one study, by way of a later paper's figure, of films rich in H whose ratio we took to be 1:1:1, and don't lie on one line: deuterium's slope up to 200 °C is 0.89 eV, and H's from 300 °C is 1.29. In crystalline ZnO, where we set no bar as measured slopes disagree, HSE06's diffusivity at 300 °C was about 85 times two measured ones, which traps may lower. Models of films' anneals and transistors' drift that were built on like calculations have missed their tests against measurements.", "cell": {"atoms": "Ga24 Zn48 O84", "side_Å": 12.45, "film's_density_g/cm³": 5.14}, "site": "cell 2, site 134, an O that was chosen at random, apart from its cell's others", "charges": [{"charge": "+1", "start": {"hydrogen_is": "a hydroxyl", "hydrogen": [{"nearest_O_Å": 0.97, "next_O_Å": 2.01, "between_those_O_Å": 2.92, "nearest_O's_metals": "Zn at 1.93 Å (4 O), Zn at 2.01 Å (4 O)", "Bader_charge_e": 0.6}]}, "search": "20 relaxations at neighbouring places, 34 NEBs and 25 saddles", "hops": [{"hop": "the proton moves to another O", "saddles_on_the_way": 4, "at_the_highest": "a rearrangement on the way", "H_moves_Å": [1.57], "film's_change": {"furthest_move": "Ga by 1.37 Å", "move_over_0.5_Å": "1 Ga, 4 O and 3 Zn", "bonds_broken": "1 Ga–O and 3 Zn–O", "bonds_made": "1 Ga–O and 5 Zn–O"}, "saddle": {"its_unstable_mode_moves_most": "Ga", "hydrogen": [{"nearest_O_Å": 0.973, "next_O_Å": 2.09, "between_those_O_Å": 2.97, "nearest_O's_metals": "Zn at 2.02 Å (4 O), Zn at 2.09 Å (4 O)", "Bader_charge_e": 0.58}], "moving_O's_metals": "Ga at 1.86 Å (4 O), Zn at 1.88 Å (4 O), Zn at 2.02 Å (4 O)", "atoms_within_3.5_Å_of_the_moving_O_xyz": "O 0.00 0.00 0.00; Ga -1.49 -0.71 -0.85; Zn 0.98 1.33 0.90; Zn 1.14 -1.17 -1.18; O -0.54 -2.18 -1.45; O -1.81 0.36 -2.34; Zn -0.02 1.00 -2.99; O 1.55 -0.05 -2.80; O 2.44 0.22 2.08; O -3.07 -1.01 -0.02; O 3.01 -1.19 -0.44; O 1.81 2.71 -0.26; Ga -1.57 -1.05 2.78; O 0.52 2.04 2.72; O 0.12 -0.99 3.33", "imaginary_wavenumber_cm⁻¹": 76}, "end": {"hydrogen_is": "a hydroxyl", "hydrogen": [{"nearest_O_Å": 1.007, "next_O_Å": 1.68, "between_those_O_Å": 2.65, "nearest_O's_metals": "Ga at 1.92 Å (4 O), Zn at 2.12 Å (5 O), Zn at 2.12 Å (4 O)", "Bader_charge_e": 0.61}]}, "end_over_the_start_eV": {"r²SCAN": 0.69, "HSE06": 0.68, "DD-PBE0": 0.7, "HISS": 0.79, "HSE06, relaxed": 0.68}, "barrier_eV": {"r²SCAN": 0.9, "HSE06": 0.93, "DD-PBE0": 0.93, "HISS": 0.97, "HSE06, relaxed": 0.93}, "barrier's_range_across_methods": {"eV": 0.07, "percent_of_their_mean": 7}, "zero-point_change_eV": 0.01, "other_saddles_that_slow_it": [{"over_r²SCAN's_highest_eV": {"r²SCAN": -0.05, "HSE06": -0.05, "DD-PBE0": -0.05, "HISS": -0.03}, "imaginary_wavenumber_cm⁻¹": 79, "zero-point_change_eV": 0.0, "prefactor_THz": {"100 °C": 5.1, "250 °C": 5.4, "400 °C": 5.6}}], "rates": {"100 °C": {"prefactor_THz": 3.9, "log10_of_the_rate_per_second": {"r²SCAN": 0.3, "HSE06": 0.0, "DD-PBE0": -0.1, "HISS": -0.6, "HSE06, relaxed": 0.0}, "range_in_decades": 1.0, "H's_rate_over_D's": 0.9}, "250 °C": {"prefactor_THz": 4.3, "log10_of_the_rate_per_second": {"r²SCAN": 3.8, "HSE06": 3.6, "DD-PBE0": 3.5, "HISS": 3.1, "HSE06, relaxed": 3.6}, "range_in_decades": 0.7, "H's_rate_over_D's": 1.0}, "400 °C": {"prefactor_THz": 4.5, "log10_of_the_rate_per_second": {"r²SCAN": 5.8, "HSE06": 5.6, "DD-PBE0": 5.5, "HISS": 5.2, "HSE06, relaxed": 5.6}, "range_in_decades": 0.6, "H's_rate_over_D's": 1.0}}, "notes": ["Its rates, and H's over D's (in r²SCAN), count the other saddle given too, while the barrier and the prefactor beside them are those of r²SCAN's highest alone. A height over it is from single points at both saddles, as the search left them, with spin tested only at a narrow gap. Relaxed HSE06 takes HSE06's."]}, {"hop": "the proton moves to another O", "saddles_on_the_way": 3, "H_moves_Å": [3.65], "film's_change": {"furthest_move": "Zn by 1.10 Å", "move_over_0.5_Å": "2 Zn and 1 O", "bonds_broken": "1 Zn–O", "bonds_made": "2 Zn–O"}, "saddle": {"its_unstable_mode_moves_most": "H", "hydrogen": [{"nearest_O_Å": 1.103, "next_O_Å": 1.39, "between_those_O_Å": 2.43, "nearest_O's_metals": "Zn at 1.93 Å (4 O), Zn at 1.97 Å (4 O), Zn at 2.07 Å (5 O)", "Bader_charge_e": 0.61}], "atoms_within_3.5_Å_of_the_moving_H_xyz": "H 0.00 0.00 0.00; O -0.24 -0.06 1.08; O 0.14 0.65 -1.22; Zn 0.00 1.95 0.64; Zn 1.59 -0.43 -1.77; O 0.63 -2.01 -1.23; Zn -2.09 -0.73 1.05; Zn -1.75 1.05 -1.54; Zn -1.17 -1.73 -1.62; Zn 0.81 -1.11 2.32; O -2.61 -0.59 -0.84; O -1.54 2.60 -0.37; O 3.27 0.10 -0.73; O 1.70 2.95 -0.05; O 2.18 -2.30 1.29; Ga 1.49 -3.16 -0.21", "imaginary_wavenumber_cm⁻¹": 365}, "end": {"hydrogen_is": "a hydroxyl", "hydrogen": [{"nearest_O_Å": 1.009, "next_O_Å": 1.61, "between_those_O_Å": 2.62, "nearest_O's_metals": "Zn at 1.96 Å (4 O), Zn at 2.02 Å (4 O), Zn at 2.07 Å (5 O)", "Bader_charge_e": 0.62}]}, "end_over_the_start_eV": {"r²SCAN": 0.84, "HSE06": 0.89, "DD-PBE0": 0.94, "HISS": 1.05, "HSE06, relaxed": 0.89}, "barrier_eV": {"r²SCAN": 1.12, "HSE06": 1.15, "DD-PBE0": 1.2, "HISS": 1.31, "HSE06, relaxed": 1.15}, "barrier's_range_across_methods": {"eV": 0.2, "percent_of_their_mean": 16}, "zero-point_change_eV": -0.1, "rates": {"100 °C": {"prefactor_THz": 160.0, "log10_of_the_rate_per_second": {"r²SCAN": -0.9, "HSE06": -1.4, "DD-PBE0": -2.0, "HISS": -3.5, "HSE06, relaxed": -1.4}, "range_in_decades": 2.6, "H's_rate_over_D's": 2.5}, "250 °C": {"prefactor_THz": 65.0, "log10_of_the_rate_per_second": {"r²SCAN": 3.1, "HSE06": 2.7, "DD-PBE0": 2.3, "HISS": 1.2, "HSE06, relaxed": 2.7}, "range_in_decades": 1.9, "H's_rate_over_D's": 2.0}, "400 °C": {"prefactor_THz": 40.0, "log10_of_the_rate_per_second": {"r²SCAN": 5.2, "HSE06": 5.0, "DD-PBE0": 4.6, "HISS": 3.8, "HSE06, relaxed": 5.0}, "range_in_decades": 1.5, "H's_rate_over_D's": 1.8}}}, {"hop": "the proton moves to another O", "saddles_on_the_way": 3, "at_the_highest": "a rearrangement on the way", "H_moves_Å": [1.75], "film's_change": {"furthest_move": "Zn by 2.34 Å", "move_over_0.5_Å": "3 Zn, 1 Ga and 2 O", "bonds_broken": "1 Ga–O and 5 Zn–O", "bonds_made": "1 Ga–O and 5 Zn–O"}, "saddle": {"its_unstable_mode_moves_most": "Zn", "hydrogen": [{"nearest_O_Å": 1.021, "next_O_Å": 1.65, "between_those_O_Å": 2.64, "nearest_O's_metals": "Ga at 1.86 Å (4 O), Zn at 2.12 Å (4 O), Zn at 2.16 Å (4 O)", "Bader_charge_e": 0.61}], "moving_O's_metals": "Zn at 1.92 Å (3 O), Zn at 1.97 Å (4 O), Zn at 2.00 Å (4 O), Zn at 2.01 Å (4 O)", "atoms_within_3.5_Å_of_the_moving_O_xyz": "O 0.00 0.00 0.00; Zn -1.51 0.89 -0.80; Zn 0.45 -1.67 -0.94; Zn 0.95 1.76 -0.11; Zn 0.87 -0.46 1.75; O 2.75 -0.43 0.96; O -0.61 1.56 -2.56; O 2.28 1.41 -1.52; Ga 3.03 -0.21 -0.91; O -0.29 3.17 -0.10; O -0.46 -1.75 -2.65; O 0.12 -2.11 2.48; O -1.58 1.92 2.14; H 2.92 1.21 1.01; O 1.13 0.96 3.04; O 2.37 -1.60 -1.88", "imaginary_wavenumber_cm⁻¹": 64}, "end": {"hydrogen_is": "a hydroxyl", "hydrogen": [{"nearest_O_Å": 0.986, "next_O_Å": 1.85, "between_those_O_Å": 2.82, "nearest_O's_metals": "Ga at 1.82 Å (4 O), Zn at 1.98 Å (4 O)", "Bader_charge_e": 0.61}]}, "end_over_the_start_eV": {"r²SCAN": 0.3, "HSE06": 0.31, "DD-PBE0": 0.35, "HISS": 0.43, "HSE06, relaxed": 0.31}, "barrier_eV": {"r²SCAN": 1.37, "HSE06": 1.41, "DD-PBE0": 1.45, "HISS": 1.56, "HSE06, relaxed": 1.41}, "barrier's_range_across_methods": {"eV": 0.19, "percent_of_their_mean": 13}, "zero-point_change_eV": -0.03, "rates": {"100 °C": {"prefactor_THz": 20.0, "log10_of_the_rate_per_second": {"r²SCAN": -5.2, "HSE06": -5.7, "DD-PBE0": -6.3, "HISS": -7.7, "HSE06, relaxed": -5.8}, "range_in_decades": 2.5, "H's_rate_over_D's": 1.1}, "250 °C": {"prefactor_THz": 16.0, "log10_of_the_rate_per_second": {"r²SCAN": 0.0, "HSE06": -0.4, "DD-PBE0": -0.8, "HISS": -1.8, "HSE06, relaxed": -0.4}, "range_in_decades": 1.8, "H's_rate_over_D's": 1.1}, "400 °C": {"prefactor_THz": 14.0, "log10_of_the_rate_per_second": {"r²SCAN": 2.9, "HSE06": 2.6, "DD-PBE0": 2.3, "HISS": 1.5, "HSE06, relaxed": 2.6}, "range_in_decades": 1.4, "H's_rate_over_D's": 1.1}}}]}, {"charge": "−1", "start": {"hydrogen_is": "H on metal", "hydrogen": [{"nearest_O_Å": 2.107, "its_metals": "Ga at 1.52 Å (3 O), Zn at 2.23 Å (4 O)", "Bader_charge_e": -0.36}]}, "search": "42 relaxations at neighbouring places, 15 NEBs and 28 saddles", "ionising": "It can give electrons to the conduction band, as it becomes a hydroxyl. In r²SCAN the lowest such way found has its top 0.75 eV over the start. That is only an upper bound, and has no rate, since the band lies well over its true edge at this k-point. That way is lower than any hop that was found at this charge, so in r²SCAN it would probably ionise first.", "hops": [{"hop": "H moves among the metals", "saddles_on_the_way": 2, "H_moves_Å": [2.89], "film's_change": {"furthest_move": "Zn by 1.56 Å", "move_over_0.5_Å": "2 Zn, 4 O and 4 Ga", "bonds_broken": "3 Ga–O and 3 Zn–O", "bonds_made": "3 Ga–O and 4 Zn–O"}, "saddle": {"its_unstable_mode_moves_most": "H", "hydrogen": [{"nearest_O_Å": 2.343, "its_metals": "Zn at 1.56 Å (3 O)", "Bader_charge_e": -0.36}], "atoms_within_3.5_Å_of_the_moving_H_xyz": "H 0.00 0.00 0.00; Zn 1.45 0.54 -0.16; Zn -0.72 0.80 2.04; O -1.10 1.98 0.58; Ga -1.24 1.70 -1.25; O -0.34 -1.63 -1.84; O 2.83 -0.67 0.63; Zn 1.32 -0.84 -2.61; O -2.59 0.43 -1.54; O 2.15 0.83 -2.05; O 1.09 1.21 2.73; Ga -2.04 -1.23 -2.23; O 2.37 2.28 0.48; O -2.66 -2.04 0.84", "imaginary_wavenumber_cm⁻¹": 295}, "end": {"hydrogen_is": "H on metal", "hydrogen": [{"nearest_O_Å": 2.5, "its_metals": "Zn at 1.66 Å (3 O), Zn at 1.76 Å (4 O)", "Bader_charge_e": -0.38}]}, "end_over_the_start_eV": {"r²SCAN": 0.64, "HSE06": 0.74, "DD-PBE0": 0.79, "HISS": 0.91, "HSE06, relaxed": 0.73}, "barrier_eV": {"r²SCAN": 0.91, "HSE06": 1.0, "DD-PBE0": 1.03, "HISS": 1.08, "HSE06, relaxed": 1.0}, "barrier's_range_across_methods": {"eV": 0.18, "percent_of_their_mean": 18}, "zero-point_change_eV": -0.08, "rates": {"100 °C": {"prefactor_THz": 200.0, "log10_of_the_rate_per_second": {"r²SCAN": 2.0, "HSE06": 0.8, "DD-PBE0": 0.4, "HISS": -0.4, "HSE06, relaxed": 0.8}, "range_in_decades": 2.4, "H's_rate_over_D's": 1.7}, "250 °C": {"prefactor_THz": 140.0, "log10_of_the_rate_per_second": {"r²SCAN": 5.4, "HSE06": 4.5, "DD-PBE0": 4.2, "HISS": 3.7, "HSE06, relaxed": 4.5}, "range_in_decades": 1.7, "H's_rate_over_D's": 1.5}, "400 °C": {"prefactor_THz": 110.0, "log10_of_the_rate_per_second": {"r²SCAN": 7.3, "HSE06": 6.6, "DD-PBE0": 6.4, "HISS": 5.9, "HSE06, relaxed": 6.6}, "range_in_decades": 1.3, "H's_rate_over_D's": 1.4}}}, {"hop": "from H on metal to a hydroxyl", "saddles_on_the_way": 2, "H_moves_Å": [3.78], "film's_change": {"furthest_move": "Zn by 1.79 Å", "move_over_0.5_Å": "3 Zn, 3 O and 2 Ga", "bonds_broken": "3 Ga–O and 5 Zn–O", "bonds_made": "2 Ga–O and 6 Zn–O"}, "saddle": {"its_unstable_mode_moves_most": "H", "hydrogen": [{"nearest_O_Å": 1.393, "next_O_Å": 2.66, "between_those_O_Å": 2.96, "nearest_O's_metals": "Ga at 1.83 Å (4 O), Zn at 2.03 Å (4 O), Zn at 2.22 Å (4 O)", "its_metals": "Zn at 1.84 Å (3 O), Ga at 2.00 Å (4 O)", "Bader_charge_e": 0.02}], "atoms_within_3.5_Å_of_the_moving_H_xyz": "H 0.00 0.00 0.00; O -0.27 -1.19 -0.67; Zn 1.40 0.94 0.74; Ga -0.95 1.75 -0.03; Zn 1.59 -0.54 -1.70; Ga -2.02 -0.92 -1.18; O -2.52 0.72 -0.46; O 2.29 1.15 -1.11; O -1.07 2.05 1.86; O -0.55 1.97 -2.19; O 2.69 -0.35 1.64; Zn 0.52 -3.05 -0.87; O 2.25 -2.14 -0.94", "imaginary_wavenumber_cm⁻¹": 1189}, "end": {"hydrogen_is": "a hydroxyl", "hydrogen": [{"nearest_O_Å": 0.991, "next_O_Å": 1.82, "between_those_O_Å": 2.74, "nearest_O's_metals": "Ga at 1.87 Å (4 O), Zn at 2.00 Å (4 O)", "Bader_charge_e": 0.63}], "trapped_electrons": {"of_the_highest_filled_level": "Ga with 3 O has 21% (and gains 0.69 e), Zn with 3 O has 20% (and gains 0.45 e)", "closest_of_those_metals": "Ga–Zn at 2.43 Å, against 3.08 in the perfect film"}}, "end_over_the_start_eV": {"r²SCAN": 0.05, "HSE06": 0.08, "DD-PBE0": 0.17, "HISS": 0.38, "HSE06, relaxed": 0.08}, "barrier_eV": {"r²SCAN": 1.16, "HSE06": 1.28, "DD-PBE0": 1.36, "HISS": 1.52, "HSE06, relaxed": 1.28}, "barrier's_range_across_methods": {"eV": 0.36, "percent_of_their_mean": 27}, "zero-point_change_eV": -0.12, "rates": {"100 °C": {"prefactor_THz": 3100.0, "log10_of_the_rate_per_second": {"r²SCAN": -0.2, "HSE06": -1.8, "DD-PBE0": -2.9, "HISS": -5.1, "HSE06, relaxed": -1.7}, "range_in_decades": 4.9, "H's_rate_over_D's": 4.2}, "250 °C": {"prefactor_THz": 880.0, "log10_of_the_rate_per_second": {"r²SCAN": 3.7, "HSE06": 2.6, "DD-PBE0": 1.8, "HISS": 0.3, "HSE06, relaxed": 2.7}, "range_in_decades": 3.5, "H's_rate_over_D's": 2.4}, "400 °C": {"prefactor_THz": 520.0, "log10_of_the_rate_per_second": {"r²SCAN": 6.0, "HSE06": 5.1, "DD-PBE0": 4.5, "HISS": 3.3, "HSE06, relaxed": 5.2}, "range_in_decades": 2.7, "H's_rate_over_D's": 2.0}}}]}], "note_on_the_runs": "A run of rough relaxations has up to four, with the time of all and the steps of the longest.", "run_times": ["rough r²SCAN relaxations of a search, in our DFT code, 17 runs (157 atoms): 125 to 1,725 s each on 4 vCPUs (AMD EPYC, Intel Xeon).", "rough r²SCAN bands, with their saddles and descents, in our DFT code, 49 runs (157 atoms): 268 to 5,587 s each on 4 vCPUs (AMD EPYC, Intel Xeon).", "r²SCAN saddle search and single point, in our DFT code, 6 runs (157 atoms): 154 to 1,089 s each on 8 vCPUs (AMD EPYC, Intel Xeon).", "single points in HSE06, DD-PBE0, HISS, with the search for lower states, in our DFT code, 10 runs (157 atoms): 37 to 57 s each on one H100.", "HSE06 saddle search and single point, in our DFT code, 5 runs (157 atoms): 24 to 34 s each on one H100.", "r²SCAN relaxation and single point, in our DFT code, 5 runs (157 atoms): 133 to 606 s each on 8 vCPUs (AMD EPYC, Intel Xeon).", "HSE06 relaxation and single point, in our DFT code, 5 runs (157 atoms): 20 to 24 s each on one H100.", "the whole cell's rough r²SCAN force constants, by finite differences, in our DFT code, 10 runs (157 atoms): 147 to 167 s each on one H100.", "single points in r²SCAN, HSE06, DD-PBE0, HISS, with the search for lower states, in our DFT code, 5 runs (157 atoms): 42 to 51 s each on one H100."]}